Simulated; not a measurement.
{"property": "how strain changes a hop's barrier", "host": "monoclinic HfO2", "formula": "HfO2", "defect": "an interstitial Ni", "symbol": "Ni_i", "method": "Plane-wave PAW DFT, in a supercell of 144 sites with one k-point away from Γ, Gaussian smearing of 0.01 eV and no symmetry, at 0 K and without vibrations, dispersion or spin–orbit coupling. The starts are the lowest form and the highest saddle of the lowest path for long-range travel that a search with elastic bands had found in r²SCAN, without strain and with an older build. r²SCAN relaxed the atoms to 0.005 eV/Å without strain, and to 0.01 at each strain of the series. The saddle, to twice those forces, came from a minimum-mode search that tested its curvature and order once but not its ends, and was mostly followed by relaxations across that mode and our own Newton steps along it. HSE06 and PBEsol each moved the atoms again, without strain. Each method has its own lattice and elastic constants, and its cutoff's middle is 570 eV in r²SCAN, 510 eV in HSE06 and 510 eV in PBEsol. Each relaxed cell was searched for lower electronic states. A strained one starts from the unstrained structure and magnetic order, so another form may come lower under strain. Dipoles come from the stress less the perfect supercell's, averaged over the defect's own symmetry.", "known_error": "This kind missed its check against measurements. The main methods missed five measured migration volumes, all small, by 93% of their mean size on average. Only one was in a host with a gap, germanium, where r²SCAN has the right sign but over twice the size. No saddle's anisotropy was checked. A migration volume can depend on the supercell's size, mostly in oxides and Ge. In r²SCAN a larger supercell changed 13 of 77 migration volumes by over 10% and 0.5 Å³, with a median of 19% among those. Ten of them were among the 32 in oxides, and two among the five in Ge.", "definitions": "Strain and stress are positive in tension. The conventional cell's a lies along x and its b in the plane of x and y, and tensors are listed as xx, yy, zz, yz, xz and xy. The elastic dipole is minus the formation energy's slope in the strain, with the atoms' chemical potentials fixed. The relaxation volume is that energy's slope in the pressure, where 1 Å³ is 6.24 meV/GPa. It's the crystal's change of volume at a fixed number of sites. An atom's listed neighbours are only its nearest, and may leave out bonds that are over about a tenth longer. The barrier is the saddle's energy over the lowest form's, which needn't lie beside it, and leaves out the defect's formation. The migration dipole is the saddle's less the mean over the lowest form's orientations, and a positive migration volume means that pressure raises the barrier. Under biaxial strain the crystal is a film on the named plane with a free face, and under uniaxial stress a bar along the named direction with free sides, both by linear elasticity.", "notes": ["This charge needn't be the stable one at a given Fermi level.", "Without strain, one such path runs only within one plane, or any equivalent one, and the search found none as low that spreads further."], "host_crystal": {"space_group": "P2_1/c", "a_b_c_Å": {"r²SCAN": [5.113, 5.182, 5.295], "HSE06": [5.127, 5.174, 5.302], "PBEsol": [5.096, 5.177, 5.271]}, "β_in_r²SCAN_degrees": 99.5, "volume_per_atom_Å3": {"r²SCAN": 11.53, "HSE06": 11.56, "PBEsol": 11.43}, "bulk_modulus_GPa": {"r²SCAN": 195, "HSE06": 209, "PBEsol": 185}, "elastic_constants_in_r²SCAN_GPa": {"C11": 346, "C12": 180, "C13": 97, "C15": 48, "C22": 431, "C23": 173, "C25": -9, "C33": 280, "C35": 8, "C44": 96, "C46": -11, "C55": 100, "C66": 142}, "band_gap_eV": {"r²SCAN": 4.59, "HSE06": 5.72, "PBEsol": 3.97}, "gap_under_pressure_meV_per_GPa": {"r²SCAN": 5.4, "HSE06": 0.4, "PBEsol": 9.3}}, "lowest_form": {"charge": 0, "net_spin_μB": 0, "structure_in_r²SCAN": {"point_group_within_0.1_Å": "1", "in_words": "One Ni lies between the sites, with 3 O at 1.86 to 2.03 Å and 3 Hf at 2.59 to 2.68 Å.", "nearest_atoms_Å": ["Ni 0.00 0.00 0.00", "O -0.86 1.30 1.02", "O 1.44 -0.89 -0.90", "O -1.38 -1.48 0.08", "Hf 0.86 0.60 -2.37", "Hf 0.42 -2.57 0.32", "Hf -2.57 0.12 0.74"]}, "Bader_charges_and_volumes_in_r²SCAN": "Ni +0.27 e and 10.7 Å³; the perfect host's Hf +2.73 e and 9.8 Å³; the perfect host's O -1.36 e and 12.4 Å³", "elastic_dipole_eV": {"r²SCAN": [6.2, 10.6, 5.9, -3.2, -0.6, 2.4], "HSE06": [5.7, 10.5, 5.1, -3.4, -0.7, 2.7], "PBEsol": [5.8, 9.5, 6.0, -3.1, -0.5, 2.0]}, "relaxation_volume_Å3": {"r²SCAN": 5.3, "HSE06": 4.7, "PBEsol": 5.4}}, "saddle": {"charge": 0, "net_spin_μB": 0, "structure_in_r²SCAN": {"point_group_within_0.1_Å": "1", "in_words": "One Ni lies between the sites, with 2 O at 1.83 to 1.85 Å, 2 O at 2.03 to 2.13 Å and 3 Hf at 2.30 to 2.50 Å. The host's other largest moves are O by 0.35 Å.", "nearest_atoms_Å": ["Ni 0.00 0.00 0.00", "O -1.76 0.37 -0.34", "O 1.10 0.69 1.32", "O 1.44 -0.38 -1.39", "O 0.46 -2.07 0.24", "Hf -0.85 1.82 1.11", "Hf -0.35 -1.51 -1.76", "Hf 2.22 -0.97 0.59"]}, "Bader_charges_and_volumes_in_r²SCAN": "Ni +0.33 e and 10.9 Å³", "elastic_dipole_eV": {"r²SCAN": [19.1, 18.6, 14.7, 6.4, 2.2, -3.3], "HSE06": [18.7, 18.8, 14.9, 6.9, 1.8, -3.5], "PBEsol": [17.7, 17.9, 14.1, 6.3, 2.3, -3.2]}, "relaxation_volume_Å3": {"r²SCAN": 13.4, "HSE06": 12.7, "PBEsol": 13.2}}, "hop": {"largest_moves_between_its_ends": "Ni by (-0.4, -1.9, 2.6) Å", "barrier_eV": {"r²SCAN": 1.84, "HSE06": 1.82, "PBEsol": 1.88}, "migration_dipole_eV": {"r²SCAN": [13.0, 8.0, 8.7, 6.4, 2.7, -3.3], "HSE06": [13.0, 8.3, 9.8, 6.9, 2.5, -3.5], "PBEsol": [11.9, 8.3, 8.2, 6.3, 2.7, -3.2]}, "migration_volume_Å3": {"r²SCAN": 8.1, "HSE06": 8.0, "PBEsol": 7.8}, "slopes_of_the_barrier": {"meV_per_%_of_biaxial_strain": {"(0 0 1)": {"r²SCAN": -118, "HSE06": -114, "PBEsol": -118}}, "meV_per_%_of_strain_under_uniaxial_stress": {"[1 0 0]": {"r²SCAN": -77, "HSE06": -74, "PBEsol": -64}}}, "classical_rates_with_an_assumed_prefactor_of_1e13_per_s": {"at_400_°C": {"log10_of_hops_per_s": {"r²SCAN": -0.8, "HSE06": -0.7, "PBEsol": -1.1}, "factor_at_1_GPa_of_pressure": {"r²SCAN": 0.42, "HSE06": 0.42, "PBEsol": 0.43}, "range_of_the_methods_in_decades": 0.4}, "at_1000_°C": {"log10_of_hops_per_s": {"r²SCAN": 5.7, "HSE06": 5.8, "PBEsol": 5.6}, "factor_at_1_GPa_of_pressure": {"r²SCAN": 0.63, "HSE06": 0.63, "PBEsol": 0.64}, "range_of_the_methods_in_decades": 0.2}}}, "agreement_of_the_methods": "Each of the defect's volumes and slopes has 3 methods. Of the 5 that aren't close to zero, they agree on every sign, and their range is a median 5% of the largest size.", "series_in_r²SCAN": {"hydrostatic_pressure": {"volume_change_%": [-1.5, 0.0, 1.5], "pressure_GPa": [2.81, 0.0, -3.03], "lowest_form": {"change_in_formation_energy_meV": [105, 0, -92], "mean_distance_from_Ni_to_its_3_nearest_O_Å": [1.932, 1.937, 1.941]}, "saddle": {"change_in_formation_energy_meV": [244, 0, -245], "mean_distance_from_Ni_to_its_3_nearest_O_Å": [1.909, 1.905, 1.903]}, "barrier_eV": [1.976, 1.837, 1.683]}, "biaxial_strain_on_(0 0 1)": {"strain_%": [-2.0, -1.0, 0.0, 1.0, 2.0], "stress_GPa": [-8.93, -4.41, 0.0, 4.25, 8.31], "volume_change_per_unit_strain": 1.05, "lowest_form": {"change_in_formation_energy_meV": [250, 117, 0, -109, -213], "mean_distance_from_Ni_to_its_3_nearest_O_Å": [1.926, 1.931, 1.937, 1.943, 1.95]}, "saddle": {"change_in_formation_energy_meV": [459, 230, 0, -231, -465], "mean_distance_from_Ni_to_its_3_nearest_O_Å": [1.887, 1.896, 1.905, 1.914, 1.922]}, "barrier_eV": [2.046, 1.949, 1.837, 1.714, 1.585]}, "uniaxial_stress_along_[1 0 0]": {"strain_%": [-1.0, 0.0, 1.0], "stress_GPa": [-2.36, 0.0, 2.48], "volume_change_per_unit_strain": 0.52, "lowest_form": {"change_in_formation_energy_meV": [20, 0, -16], "mean_distance_from_Ni_to_its_3_nearest_O_Å": [1.934, 1.937, 1.939]}, "saddle": {"change_in_formation_energy_meV": [92, 0, -97], "mean_distance_from_Ni_to_its_3_nearest_O_Å": [1.908, 1.905, 1.902]}, "barrier_eV": [1.909, 1.837, 1.756]}}, "run_times": ["r²SCAN relaxation and search for lower states of the perfect supercell, in the DFT code (144 atoms): 178 s on 16 vCPUs (AMD EPYC).", "r²SCAN relaxation and search for lower states, in the DFT code (145 atoms): 303 s on 16 vCPUs (AMD EPYC).", "r²SCAN relaxations and searches for lower states under strain of the perfect supercell, in the DFT code, 3 runs (144 atoms): 237 to 475 s each on 16 vCPUs (AMD EPYC).", "r²SCAN relaxations and searches for lower states under strain, in the DFT code (145 atoms): 2,987 s on 16 vCPUs (AMD EPYC).", "r²SCAN saddle search and search for lower states, in the DFT code (145 atoms): 702 s on 16 vCPUs (AMD EPYC).", "r²SCAN saddle searches and searches for lower states under strain, in the DFT code (145 atoms): 1,977 s on 16 vCPUs (AMD EPYC).", "HSE06 relaxation and search for lower states of the perfect supercell, in the DFT code (144 atoms): 42 s on one H200.", "HSE06 relaxation and search for lower states, in the DFT code (145 atoms): 56 s on one H200.", "HSE06 saddle search and search for lower states, in the DFT code (145 atoms): 60 s on one H200.", "PBEsol relaxation and search for lower states of the perfect supercell, in the DFT code (144 atoms): 105 s on 8 vCPUs (AMD EPYC).", "PBEsol relaxation and search for lower states, in the DFT code (145 atoms): 246 s on 8 vCPUs (Intel Xeon).", "PBEsol saddle search and search for lower states, in the DFT code (145 atoms): 233 s on 8 vCPUs (AMD EPYC)."]}